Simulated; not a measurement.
{"formula": "ScGa(BO3)2", "space_group": "R-3", "property": "electric field gradients and quadrupole couplings", "method": {"name": "r²SCAN", "program": "dft", "known_error": "In our tests on 74 crystals, 83 quadrupole couplings of various elements lay typically 10% from the measured ones, and within 25% four times in five, though small ones can be far off."}, "notes": ["The gradients are for atoms at rest. Vzz is the tensor's principal value of largest size. A coupling is the size of eQVzz/h, for the isotope's tabulated quadrupole moment Q (Stone, IAEA, INDC(NDS)-0833, 2021).", "The remaining notes are on the crystal's structure and ground state.", "The gap in r²SCAN is typically 20 to 30% too narrow, by our tests."], "values": {"sites": {"Sc": {"Vzz_1e21_V_per_m2": -2.61, "asymmetry": 0.0, "isotope": "45Sc", "quadrupole_coupling_size_MHz": 13.9, "highest_NQR_line_MHz": 2.98}, "Ga": {"Vzz_1e21_V_per_m2": -1.07, "asymmetry": 0.0, "Vzz_axis": "along c", "isotope": "69Ga", "quadrupole_coupling_size_MHz": 4.42, "highest_NQR_line_MHz": 2.21}, "B": {"Vzz_1e21_V_per_m2": 2.81, "asymmetry": 0.0, "isotope": "11B", "quadrupole_coupling_size_MHz": 2.76, "highest_NQR_line_MHz": 1.38}, "O": {"Vzz_1e21_V_per_m2": -7.23, "asymmetry": 0.67, "isotope": "17O", "quadrupole_coupling_size_MHz": 4.47, "highest_NQR_line_MHz": 1.25}}}, "structure": {"cell": {"a": 4.659, "c": 14.808}, "sites": [["Sc", "3a", 0, 0, 0], ["Ga", "3b", 0, 0, 0.5], ["B", "6c", 0, 0, 0.2442], ["O", "18f", 0.0129, 0.3018, 0.2461]], "relaxed_in": "r²SCAN", "starting_structure": "a calculated one, made by putting other elements into a structure from the Materials Project or the Crystallography Open Database and relaxing it with the learned potential PET-OMat"}, "ground_state": {"method": "r²SCAN", "program": "dft", "energy_above_hull_meV_per_atom": 0, "magnetic_order": "none"}, "notes_on_the_results": {"notes": ["By Löwdin's projections, Ga's p orbital along the axis of Vzz holds 0.43 electrons, and the two across it 0.40 each on average. These counts move charge from anions to cations, so they compare only between sites with like neighbours, and to about 0.03 electron. In our tests an imbalance of under 0.2 electron followed the gradient poorly."]}, "run_times": {"this_property": ["r²SCAN single point with electric field gradients (10 atoms, 448 k-points): 7 s on 4 vCPUs (AMD EPYC).", "r²SCAN single point (10 atoms, 448 k-points): 8 s on 4 vCPUs (AMD EPYC).", "Together these used 60 vCPU-seconds."]}}